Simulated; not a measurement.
{"series": "Core levels after adsorption of the secondary amines on amorphous SiO₂ with 4.1 OH per nm²", "what_changes": "the alkyl groups", "about": "These values are gathered from the members' own records, and the series may have further members that aren't given here. A pair of members is compared in the methods that have both. The methods disagree on it if two put it in opposite orders, each by more than any stated margin, and it's otherwise too close to tell if one is within that margin. Signs are counted likewise. A percentage is null where the mean size is within the margin. Agreement between methods doesn't show that they're right.", "quantities": [{"quantity": "N 1s binding energy from the clean face's vacuum level, in eV", "methods_and_checks": ["Plane-wave PAW DFT in VASP 6.6.1, as the difference of total energies with and without a core hole, corrected on a surface for the hole's periodic images. Each functional takes the same structure, which r²SCAN+rVV10 in our DFT code relaxed, mostly from a learned potential's proposal. Each element's binding energies are tied to one measured line, so the functionals' agreement on their size shows little, and it's their changes between members that test them. The runs have a frozen core, and on our test molecules r²SCAN's 2p shifts of Al, Si, P and S were on average 6 to 7% larger than all-electron PySCF's, by up to 0.6 eV, and some metals' were off by as large a share or more. A small shift whose initial- and final-state parts nearly cancel can be off by a larger one. A member with unlike atoms of an element gives the sort that its note names. Unless the quantity names an element, that atom can be of another element from one member to the next, as the one that binds comes first. Outside metals each face has its own zero, its vacuum level, so a change of binding energy between faces includes that of their potentials, and spectra wouldn't show it as it stands. Members can differ in their site and coverage, and their own records have the known errors."], "members": [{"member": "HNMe2", "note": "1s of N in HNMe2 (which has no bond to the surface), bonded to H and 2 C; its sort is unchecked against measurements", "r²SCAN": 405.87, "HSE06": 405.92, "PBEsol": 405.94}, {"member": "HNEtMe", "note": "1s of N in HNEtMe (which has no bond to the surface), bonded to H and 2 C; its sort is unchecked against measurements", "r²SCAN": 405.3, "HSE06": 405.35, "PBEsol": 405.34}, {"member": "HNEt2", "note": "1s of N in HNEt2 (which has no bond to the surface), bonded to H and 2 C; its sort is unchecked against measurements", "r²SCAN": 405.09, "HSE06": 405.12, "PBEsol": 405.15}], "agreement": {"margin": 0.1, "all methods": {"on_each_member's_sign": {"agree": 3, "disagree": 0}, "on_each_pair's_order": {"agree": 3, "disagree": 0}}, "HSE06 against r²SCAN": {"on_each_member's_sign": {"agree": 3, "disagree": 0}, "on_each_pair's_order": {"agree": 3, "disagree": 0}, "mean_difference": 0.0433, "mean_absolute_difference_as_percent_of_the_mean_size": 0.0, "mean_absolute_difference_in_changes_between_members_as_percent_of_their_mean_size": 2.6}, "PBEsol against r²SCAN": {"on_each_member's_sign": {"agree": 3, "disagree": 0}, "on_each_pair's_order": {"agree": 3, "disagree": 0}, "mean_difference": 0.0567, "mean_absolute_difference_as_percent_of_the_mean_size": 0.0, "mean_absolute_difference_in_changes_between_members_as_percent_of_their_mean_size": 3.8}}}, {"quantity": "shift of the named atom's line from the free molecule's, in eV", "methods_and_checks": ["Plane-wave PAW DFT in VASP 6.6.1, as the difference of total energies with and without a core hole, corrected on a surface for the hole's periodic images. Each functional takes the same structure, which r²SCAN+rVV10 in our DFT code relaxed, mostly from a learned potential's proposal. Each element's binding energies are tied to one measured line, so the functionals' agreement on their size shows little, and it's their changes between members that test them. The runs have a frozen core, and on our test molecules r²SCAN's 2p shifts of Al, Si, P and S were on average 6 to 7% larger than all-electron PySCF's, by up to 0.6 eV, and some metals' were off by as large a share or more. A small shift whose initial- and final-state parts nearly cancel can be off by a larger one. A member with unlike atoms of an element gives the sort that its note names. Unless the quantity names an element, that atom can be of another element from one member to the next, as the one that binds comes first. Outside metals each face has its own zero, its vacuum level, so a change of binding energy between faces includes that of their potentials, and spectra wouldn't show it as it stands. Members can differ in their site and coverage, and their own records have the known errors."], "members": [{"member": "HNMe2", "note": "1s of N in HNMe2 (which has no bond to the surface), bonded to H and 2 C; counted from free HNMe2's N bonded to H and 2 C; its sort is unchecked against measurements", "r²SCAN": 1.01, "HSE06": 1.04, "PBEsol": 0.98}, {"member": "HNEtMe", "note": "1s of N in HNEtMe (which has no bond to the surface), bonded to H and 2 C; counted from free HNEtMe's N bonded to H and 2 C; its sort is unchecked against measurements", "r²SCAN": 0.66, "HSE06": 0.7, "PBEsol": 0.6}, {"member": "HNEt2", "note": "1s of N in HNEt2 (which has no bond to the surface), bonded to H and 2 C; counted from free HNEt2's N bonded to H and 2 C; its sort is unchecked against measurements", "r²SCAN": 0.65, "HSE06": 0.65, "PBEsol": 0.61}], "agreement": {"margin": 0.1, "all methods": {"on_each_member's_sign": {"agree": 3, "disagree": 0}, "on_each_pair's_order": {"agree": 2, "disagree": 0, "too_close_to_tell": 1}}, "HSE06 against r²SCAN": {"on_each_member's_sign": {"agree": 3, "disagree": 0}, "on_each_pair's_order": {"agree": 2, "disagree": 0, "too_close_to_tell": 1}, "mean_difference": 0.0233, "mean_absolute_difference_as_percent_of_the_mean_size": 3.0, "mean_absolute_difference_in_changes_between_members_as_percent_of_their_mean_size": 11.1}, "PBEsol against r²SCAN": {"on_each_member's_sign": {"agree": 3, "disagree": 0}, "on_each_pair's_order": {"agree": 2, "disagree": 0, "too_close_to_tell": 1}, "mean_difference": -0.0433, "mean_absolute_difference_as_percent_of_the_mean_size": 5.6, "mean_absolute_difference_in_changes_between_members_as_percent_of_their_mean_size": 8.3}}}, {"quantity": "C 1s binding energy from the clean face's vacuum level, in eV", "methods_and_checks": ["Plane-wave PAW DFT in VASP 6.6.1, as the difference of total energies with and without a core hole, corrected on a surface for the hole's periodic images. Each functional takes the same structure, which r²SCAN+rVV10 in our DFT code relaxed, mostly from a learned potential's proposal. Each element's binding energies are tied to one measured line, so the functionals' agreement on their size shows little, and it's their changes between members that test them. The runs have a frozen core, and on our test molecules r²SCAN's 2p shifts of Al, Si, P and S were on average 6 to 7% larger than all-electron PySCF's, by up to 0.6 eV, and some metals' were off by as large a share or more. A small shift whose initial- and final-state parts nearly cancel can be off by a larger one. A member with unlike atoms of an element gives the sort that its note names. Unless the quantity names an element, that atom can be of another element from one member to the next, as the one that binds comes first. Outside metals each face has its own zero, its vacuum level, so a change of binding energy between faces includes that of their potentials, and spectra wouldn't show it as it stands. Members can differ in their site and coverage, and their own records have the known errors."], "members": [{"member": "HNMe2", "note": "1s of C in HNMe2 (which has no bond to the surface), bonded to 3 H and N; its sort is unchecked against measurements", "r²SCAN": 291.45, "HSE06": 291.47, "PBEsol": 291.39}, {"member": "HNEtMe", "note": "1s of C in HNEtMe (which has no bond to the surface), bonded to 2 H, N and C; its sort is unchecked against measurements", "r²SCAN": 291.45, "HSE06": 291.48, "PBEsol": 291.42}, {"member": "HNEt2", "note": "1s of C in HNEt2 (which has no bond to the surface), bonded to 2 H, N and C; its sort is unchecked against measurements", "r²SCAN": 291.13, "HSE06": 291.16, "PBEsol": 291.11}], "agreement": {"margin": 0.1, "all methods": {"on_each_member's_sign": {"agree": 3, "disagree": 0}, "on_each_pair's_order": {"agree": 2, "disagree": 0, "too_close_to_tell": 1}}, "HSE06 against r²SCAN": {"on_each_member's_sign": {"agree": 3, "disagree": 0}, "on_each_pair's_order": {"agree": 2, "disagree": 0, "too_close_to_tell": 1}, "mean_difference": 0.0267, "mean_absolute_difference_as_percent_of_the_mean_size": 0.0, "mean_absolute_difference_in_changes_between_members_as_percent_of_their_mean_size": 3.1}, "PBEsol against r²SCAN": {"on_each_member's_sign": {"agree": 3, "disagree": 0}, "on_each_pair's_order": {"agree": 2, "disagree": 0, "too_close_to_tell": 1}, "mean_difference": -0.0367, "mean_absolute_difference_as_percent_of_the_mean_size": 0.0, "mean_absolute_difference_in_changes_between_members_as_percent_of_their_mean_size": 12.5}}}]}